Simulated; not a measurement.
{"formula": "C8H5ClN4", "space_group": "P-1", "property": "orbital make-up of the electronic states", "method": {"name": "r²SCAN+rVV10, with Löwdin's projections of the states", "program": "our DFT code", "known_error": "In our tests on 61 crystals, our DFT code and VASP agreed within 0.05 eV on a centre and 1 point on a share nine times in ten, but another choice of orbitals often changes a share by 10 to 60% of itself, and typically moves a centre by 0.1 eV, or by 0.3 for an early metal's d and 0.7 for a metal's p."}, "notes": ["Our DFT code projects the states on free atoms' orbitals, made orthogonal by Löwdin's method, and our own script averages over energy, so counts and shares are approximate.", "A shell's centre is the mean energy of the middle 80% of its filled states, over all its element's atoms, and its marks are the means around their 10% and 90% points. Its count includes its share of the bonds, so a formally empty shell has one too.", "Energies are from the valence-band top, and states are counted down to −12 eV. A shell may have gaps between its marks, so its centre is a mean and needn't be a level. Weight in a distant band can pull a mark far out, and the centre too.", "The shares of the highest filled and the lowest empty state are means over any states that are degenerate with them. Those within 0.3 eV can differ, since a flatter band nearby can outweigh that state.", "The rest of the states lies in shells that aren't named, such as most elements' outer s, or in no orbital, as between the atoms.", "The remaining notes are on the crystal's structure and ground state.", "In a crystal of molecules, the gap in r²SCAN+rVV10 was typically 35 to 45% narrower than by G₀W₀ in our tests."], "caution": "Some of these results are doubtful; see the notes after them.", "values": {"filled_shells": {"C 2p": {"electrons_per_atom": 2.6, "centre_eV": -5.45, "lower_mark_eV": -10.1, "upper_mark_eV": -1.5}, "H 1s": {"electrons_per_atom": 0.7, "centre_eV": -6.13, "lower_mark_eV": -10.8, "upper_mark_eV": -3.2}, "N 2p": {"electrons_per_atom": 3.7, "centre_eV": -3.86, "lower_mark_eV": -10.3, "upper_mark_eV": -0.5}, "Cl 3p": {"electrons_per_atom": 5.0, "centre_eV": -3.0, "lower_mark_eV": -6.6, "upper_mark_eV": -1.4}}, "shares_within_0.3_eV_of_the_valence_band_top_percent": {"N 2p": 64, "C 2p": 21, "H 1s": 4, "Cl 3p": 1, "the rest": 11}, "shares_within_0.3_eV_of_the_conduction_band_bottom_percent": {"C 2p": 71, "N 2p": 22, "Cl 3p": 2, "the rest": 4}, "shares_of_the_highest_filled_state_percent": {"N 2p": 68, "C 2p": 16, "H 1s": 3, "the rest": 13}, "shares_of_the_lowest_empty_state_percent": {"C 2p": 64, "N 2p": 29, "Cl 3p": 1, "the rest": 6}}, "structure": {"cell": {"a": 3.658, "b": 9.909, "c": 11.19, "alpha": 103.35, "beta": 92.91, "gamma": 97.14}, "sites": [["C", "2i", 0.0322, 0.3094, 0.2514], ["C", "2i", 0.0396, 0.2598, 0.5614], ["C", "2i", 0.0445, 0.7639, 0.5725], ["C", "2i", 0.0997, 0.8368, 0.3735], ["C", "2i", 0.1815, 0.8124, 0.8163], ["C", "2i", 0.1972, 0.2997, 0.8018], ["C", "2i", 0.2638, 0.3795, 0.6306], ["C", "2i", 0.3259, 0.9067, 0.7508], ["H", "2i", 0.1525, 0.39, 0.208], ["H", "2i", 0.2336, 0.832, 0.9153], ["H", "2i", 0.2795, 0.9324, 0.4191], ["H", "2i", 0.3837, 0.4606, 0.5879], ["H", "2i", 0.502, 1.0037, 0.7957], ["N", "2i", 0.0239, 0.8168, 0.2524], ["N", "2i", 0.1034, 0.3346, 0.3732], ["N", "2i", 0.2604, 0.8831, 0.629], ["N", "2i", 0.3458, 0.4001, 0.7517], ["Cl", "2i", 0.3123, 0.322, 0.9576]], "relaxed_in": "r²SCAN+rVV10", "starting_structure": "a measured one from the Crystallography Open Database"}, "ground_state": {"method": "r²SCAN+rVV10", "program": "our DFT code", "energy_above_hull_meV_per_atom": 319, "magnetic_order": "none"}, "notes_on_the_results": {"notes": ["What a shell has below the lowest energy that is counted, as in the 2s bands of N, O and F, is left out, so its count can be short. That limit may run through a band here, so the marks and centres of C 2p, H 1s and N 2p may depend on it.", "The remaining notes are on the crystal's structure and ground state.", "Its volume ends 6% smaller than in the measured structure from which it began. The calculation leaves out thermal and zero-point expansion."]}, "run_times": {"this_property": ["Our DFT code, r²SCAN+rVV10 single point with density of states (36 atoms, 63 k-points, 450-point k-mesh for the density of states): 1.8 min on 16 vCPUs (Intel Xeon)."]}}